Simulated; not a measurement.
{"formula": "Sr2Zn2O2SeS", "space_group": "P3m1", "property": "relaxed structure and formation energy", "method": {"name": "r²SCAN", "program": "dft", "known_error": "On compounds other than oxides and halides in our tests, it missed measured formation enthalpies by 0.06 eV per atom and volumes by 1.6% on average. Its competing phases and elements may have used any of our builds. Put on one zero, their energies agreed within 0.13 meV per atom in nine of ten, but about one magnetic run in fifty ended in another state."}, "notes": ["A learned potential took the relaxation's first steps, and DFT finished it. No distortion of lower symmetry was looked for, except any that an order of spins or orbitals brings, so the crystal may be unstable against one.", "The hull is built from a list of measured and predicted phases of these elements, in the same method. Most of those were relaxed by a learned potential and then loosely by DFT, which in a few left the potential's cell as it was.", "A label such as Sr1 counts that element's sites, in the structure's order.", "Our list of phases has no other structure of this formula, so none was compared.", "The gap in r²SCAN is typically 20 to 30% too narrow, by our tests."], "structure": {"cell": {"a": 3.968, "c": 11.684}, "sites": [["Sr", "1a", 0, 0, 0], ["Sr", "1b", "1/3", "2/3", 0.4887], ["Zn", "1c", "2/3", "1/3", 0.2643], ["Zn", "1c", "2/3", "1/3", 0.7754], ["O", "1c", "2/3", "1/3", 0.4257], ["O", "1c", "2/3", "1/3", 0.9369], ["Se", "1a", 0, 0, 0.6931], ["S", "1b", "1/3", "2/3", 0.1945]], "relaxed_in": "r²SCAN", "before_relaxation": {"source": "a calculated one from the Open Quantum Materials Database", "space_group": "P3m1", "cell": {"a": 3.974, "c": 11.807}, "sites": [["Sr", "1a", 0, 0, 0], ["Sr", "1b", "1/3", "2/3", 0.4892], ["Zn", "1c", "2/3", "1/3", 0.2646], ["Zn", "1c", "2/3", "1/3", 0.7749], ["O", "1c", "2/3", "1/3", 0.4265], ["O", "1c", "2/3", "1/3", 0.9369], ["Se", "1a", 0, 0, 0.6919], ["S", "1b", "1/3", "2/3", 0.1943]]}}, "values": {"formation_energy_eV_per_atom": -2.027, "energy_above_hull_meV_per_atom": 3, "cohesive_energy_eV_per_atom": 4.24, "band_gap_eV": 2.54, "gap_is_direct": true, "least_direct_gap_eV": 2.54, "density_g_per_cm3": 4.68, "volume_Å3_per_atom": 19.91, "magnetic_order": "none", "dimensions_of_bonding": 3, "is_polar": true, "nearest_neighbours_Å": {"Zn–O": 1.89, "Sr–O": 2.41, "Zn–S": 2.43, "Zn–Se": 2.48}, "neighbours": {"Sr1": "3 O at 2.41 Å and 3 S at 3.23 Å [SrO₃S₃ octahedron, angles 76 to 111°]", "Sr2": "3 O at 2.41 Å and 3 Se at 3.31 Å [SrO₃Se₃ octahedron, angles 74 to 111°]", "Zn1": "1 O at 1.89 Å and 3 S at 2.43 Å [ZnOS₃ tetrahedron]", "Zn2": "1 O at 1.89 Å and 3 Se at 2.48 Å [ZnOSe₃ tetrahedron, angles 106 to 113°]", "O1 and O2": "1 Zn at 1.89 Å and 3 Sr at 2.41 Å", "Se": "3 Zn at 2.48 Å and 3 Sr at 3.31 Å", "S": "3 Zn at 2.43 Å and 3 Sr at 3.23 Å"}, "shortest_distances_of_other_pairs_Å": {"Sr–Zn": 3.48, "Sr–Sr": 3.97, "Zn–Zn": 3.97}, "lowest_mixture_of_other_formulas": [{"formula": "SrZnOS", "space_group": "P6_3mc", "share_of_atoms": 0.5, "formation_energy_eV_per_atom": -2.054, "structure_is_from": "OQMD"}, {"formula": "ZnO", "space_group": "P6_3mc", "share_of_atoms": 0.25, "formation_energy_eV_per_atom": -1.636, "structure_is_from": "the Materials Project"}, {"formula": "SrSe", "space_group": "Fm-3m", "share_of_atoms": 0.25, "formation_energy_eV_per_atom": -2.376, "structure_is_from": "the Materials Project"}], "energy_above_that_mixture_meV_per_atom": 3}, "notes_on_the_results": {"notes": ["Through its 3 O and 3 S, Sr1 shares edges with 6 Sr and 3 Zn, and corners with 6 Zn. Through its 3 O and 3 Se, Sr2 shares edges with 6 Sr and 3 Zn, and corners with 6 Zn. Through its 1 O and 3 S, Zn1 shares edges with 3 Sr, and corners with 6 Sr and 6 Zn (Zn–S–Zn 109°). Through its 1 O and 3 Se, Zn2 shares edges with 3 Sr, and corners with 6 Sr and 6 Zn (Zn–Se–Zn 106°).", "The formation energy is relative to fcc Sr (ferromagnetic in r²SCAN, unlike the real metal; the moments lower that metal by about 8 meV per Sr atom), hcp Zn, O₂ molecules, trigonal Se and orthorhombic S₈.", "No moments survive from a start with parallel spins.", "The band gap is direct, at Γ."]}, "run_times": {"relaxation_and_ground_state": ["The learned potential PET-MAD, first guess at the structure, which DFT may not use (8 atoms): 12 s on 4 vCPUs (AMD EPYC).", "r²SCAN single point, 2 runs (8 atoms): 16 s (288 k-points) and 22 s (72 k-points, spin-polarised) on 4 vCPUs (AMD EPYC).", "r²SCAN relaxation (8 atoms, 72 k-points, 5 steps): 13 s on 4 vCPUs (AMD EPYC).", "r²SCAN single point with band energies, 2 runs (8 atoms, 72 k-points): 10 s (bands at 3 k-points) and 14 s (bands at 54 k-points) on 4 vCPUs (AMD EPYC).", "Together these used 5.8 vCPU-minutes."]}}